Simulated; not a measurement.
{"material": "amorphous Hf₆₀Y₂₇Al₁₃ oxide", "family": "amorphous high-κ oxides", "design": {"base": "Hf", "second": "Al", "second_percent": 13, "third": "Y", "third_percent": 27, "fourth": null, "fourth_percent": 0, "nitrogen": 0}, "nominal_atomic_percent": {"Al": 4.64, "Hf": 21.43, "O": 64.29, "Y": 9.64}, "method": "The learned potential PET-MAD-S 1.6 cooled 6 melts of about 98 atoms (starting temperature 4200 to 4500 K) at 92 to 99 K/ps, with its pressure corrected to DFT's, to 45% of their starting temperature, and then to 300 K in a few ps. r²SCAN+rVV10 then relaxed each glass's atoms and volume at 0 K. Springs kept the hot anions from pairing. So fast a quench leaves more disorder than a real glass has, and the composition may really crystallise or unmix. VASP then calculated the cells in r²SCAN+rVV10 at one k-point, without spin. A cell counts as relaxed if no force is over 0.15 eV/Å. A learned potential proposes how the ions follow a strain or a field, and directions in which it slides are pinned. That can leave one cell's modulus a fifth too high. The moduli are Voigt's averages, an upper bound. Neighbours are counted within 1.32 times the cation's usual distance to its three nearest anions, and their means are over the cations. The mean bond length averages each kind of bond's median. The formation energy is from the elements' crystals and molecules, whose runs had their own cutoff and k-meshes, with no correction. The electrons' responses are plain r²SCAN's. The spectrum is of independent electrons on a finer mesh, with the empty bands raised by HSE06's shift. Tauc's line is fitted where α is 30,000 to 200,000 per cm, and no gap is given where it ends well below the cells' lowest transitions. The index is at 633 nm, from ε∞ in a finite field, with that spectrum's dispersion.", "check_against_measurements": {"summary": "Against measurements on dense films and bulk glasses of oxides and oxynitrides, this method's mean error, and its root-mean-square error in a change, were: density 1% low and 5% (45 cases); Young's modulus 18% low and 21% (29 cases); index 1% high and 3% (34 cases); dielectric constant κ 3% low and 37% (76 cases); Tauc gap 13% low and 23% (31 cases, and 1 with no value). Over amorphous materials of all sorts, they were 1% high and 2% for 50 bond lengths, and 1% high and 13% for 53 coordination numbers. No formation energy or thermal conductivity was compared.", "properties": {"density": {"bar": "met", "least_change_taken_as_resolved": "12%"}, "Young's modulus": {"bar": "missed, with an error in a change of 21% (23% among films), against a bar of 11% and 64% for predicting no change", "least_change_taken_as_resolved": "26%"}, "refractive index": {"bar": "missed, with an error in a change of 4.1% among films, against a bar of 3.5% and 19% for predicting no change", "least_change_taken_as_resolved": "7%"}, "dielectric constant κ": {"bar": "missed, with an error in a change of 37% (45% among films), against a bar of 15% and 90% for predicting no change", "least_change_taken_as_resolved": "57%"}, "Tauc gap": {"bar": "missed, with an error in a change of 23%, against a bar of 9% and 39% for predicting no change", "least_change_taken_as_resolved": "26%"}, "mean bond length": {"bar": "missed, with an error in a change of 2.7% among films, against a bar of 2% and 22% for predicting no change", "least_change_taken_as_resolved": "4%"}, "mean coordination number": {"bar": "missed, with an error in a change of 13% (15% among films), against a bar of 10% and 69% for predicting no change", "least_change_taken_as_resolved": "17%"}}}, "density_g_per_cm3": {"mean": 7.584, "standard_error": 0.045, "cells": 6}, "youngs_modulus_gpa": {"mean": 139.613, "standard_error": 1.831, "cells": 6}, "refractive_index": {"mean": 2.014, "standard_error": 0.003, "cells": 4}, "static_dielectric_constant": {"mean": 17.248, "standard_error": 0.422, "cells": 4}, "tauc_gap_ev": {"mean": 5.558, "standard_error": 0.071, "cells": 4}, "mean_coordination": {"mean": 6.067, "standard_error": 0.04, "cells": 6}, "mean_bond_length_angstrom": {"mean": 2.129, "standard_error": 0.004, "cells": 6}, "formation_energy_ev_per_atom": {"mean": -3.718, "standard_error": 0.007, "cells": 6}, "reuss_lower_bound_on_youngs_modulus_gpa": 125.718, "neighbours": {"Al": {"O": {"number": 4.37, "median_distance_angstrom": 1.788}}, "Hf": {"O": {"number": 6.214, "median_distance_angstrom": 2.095}}, "O": {"Al": {"number": 0.312, "median_distance_angstrom": 1.788}, "Hf": {"number": 2.071, "median_distance_angstrom": 2.095}, "Y": {"number": 0.987, "median_distance_angstrom": 2.31}}, "Y": {"O": {"number": 6.544, "median_distance_angstrom": 2.31}}}, "spectrum": {"note": "Near and below the gap it includes the defect states that so fast a quench leaves.", "photon_energy_ev": [4.6, 5.1, 5.6, 6.1, 6.6, 7.1, 7.6, 8.1, 8.6], "epsilon_2": [0.0, 0.0, 0.043, 0.362, 1.23, 2.493, 3.861, 4.694, 4.996]}, "notes_on_the_results": {"remarks": ["HSE06's highest filled and lowest empty levels at Γ, which may be a defect's, lie 5.34, 5.30, 5.33, 5.80 eV apart in the cells. It puts the six levels on each side of the gap 1.10 eV further apart, on average, than r²SCAN does.", "Tauc's line is fitted to the cells' mean r²SCAN spectrum of independent electrons, raised by that much, where α is 30,000 to 200,000 cm⁻¹. α first reaches 10,000 cm⁻¹ at 5.75 eV and 100,000 cm⁻¹ at 6.40 eV.", "The cells' own indices are 2.012, 2.017, 2.021, 2.006, and those cells' mean density is 7.641 g/cm³."]}, "run_times": ["melt and quench on the learned potential PET-MAD-S 1.6 (with VASP's single points, to correct its pressure), 6 runs (98 atoms): 4,176 to 7,207 s each on 4 vCPUs (AMD EPYC, Intel Xeon).", "r²SCAN+rVV10 relaxation in VASP, 6 runs (98 atoms): 342 to 1,182 s each on 16 vCPUs (AMD EPYC).", "r²SCAN response to a field in VASP, 4 runs (98 atoms): 1,324 to 2,942 s each on 16 vCPUs (AMD EPYC).", "r²SCAN+rVV10 force constants in VASP, 4 runs (98 atoms): 681 to 911 s each on 16 vCPUs (AMD EPYC).", "r²SCAN+rVV10 elastic constants in VASP, 6 runs (98 atoms): 856 to 1,646 s each on 16 vCPUs (AMD EPYC, Intel Xeon).", "HSE06 levels in VASP, 4 runs (98 atoms): 235 to 375 s each on 16 vCPUs (AMD EPYC).", "r²SCAN optical spectrum in VASP, 4 runs (98 atoms): 577 to 1,163 s each on 16 vCPUs (AMD EPYC, Intel Xeon)."]}